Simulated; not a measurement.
{"formula": "CaMgZn", "space_group": "Pbcm", "property": "Bader charges", "method": {"name": "r²SCAN, with Bader's analysis of the density", "program": "our DFT code", "known_error": "In our tests on over 100 crystals, our DFT code's and VASP's mean charges of an element differed by 0.01 e in the median, and by about 0.3 e at most, in perchlorates, where our DFT code's match a calculation with all the electrons."}, "notes": ["A Bader charge is not an oxidation state: in a salt it's usually smaller, and in an alloy it also counts how the atoms share the space.", "Our own script averages the atoms' charges, and gives any maximum of the density on a bond between two like atoms of a non-metal or metalloid to those atoms.", "Electrons between the atoms, as in an electride, count as an atom's unless the density has a maximum there."], "values": {"mean_charges_e": {"Ca": 1.31, "Mg": 1.03, "Zn": -2.34}, "mean_basin_volumes_Å3": {"Ca": 16.7, "Mg": 13.6, "Zn": 43.5}}, "structure": {"cell": {"a": 5.947, "b": 8.35, "c": 5.941}, "sites": [["Ca", "4d", 0.148, 0.1006, 0.25], ["Mg", "4c", 0.6319, 0.25, 0], ["Zn", "4d", 0.346, 0.4589, 0.25]], "relaxed_in": "r²SCAN", "starting_structure": "a calculated one from the Alexandria database"}, "ground_state": {"method": "r²SCAN", "program": "our DFT code", "energy_above_hull_meV_per_atom": 25, "magnetic_order": "none"}, "notes_on_the_results": {"notes": ["The remaining notes are on the crystal's structure and ground state.", "Another structure of this formula, one from Alexandria in space group Pnma, lies 8 meV per atom below the crystal."]}, "run_times": {"this_property": ["Our DFT code, r²SCAN single point with Bader charges (12 atoms, 294 k-points): 17 s on 16 vCPUs (Intel Xeon)."]}}